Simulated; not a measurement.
{"material": "amorphous Ge₄₇Sb₉Se₂₉Te₁₅", "family": "selector and phase-change alloys", "design": {"base": "Ge", "second": "Te", "second_percent": 15, "third": "Sb", "third_percent": 9, "fourth": "Se", "fourth_percent": 29}, "nominal_atomic_percent": {"Ge": 47.0, "Sb": 9.0, "Se": 29.0, "Te": 15.0}, "method": "A learned potential (a NEP) cooled 6 melts of about 100 atoms (starting temperature 1200 K) at 0.7 K/ps, under 0.3 GPa, and another, PET-MAD, annealed them. r²SCAN+rVV10 then relaxed each glass's atoms and volume at 0 K. The melts were cooled under a load, which was chosen to bring six trial glasses near their measured densities. So fast a quench leaves more disorder than a real glass has, and the composition may really crystallise or unmix. The cells were relaxed in r²SCAN+rVV10 at one k-point, without spin, first by VASP and then more tightly by our DFT code, which moved a cell's atoms by up to 0.42 Å. The density, the neighbours, the spectrum and HSE06's levels are our DFT code's, of the cells as it left them. The moduli, the formation energy and any dielectric constant are VASP's, of the cells as VASP had left them. A cell counts as relaxed if no force is over 0.15 eV/Å. A learned potential proposes how the ions follow a strain or a field, and directions in which it slides are pinned. That can leave one cell's modulus a fifth too high. The moduli are Voigt's averages, an upper bound. Neighbours are counted within 0.4 Å of the sum of their covalent radii but not across four-membered rings, and their means are over the atoms. The mean bond length averages each kind of bond's median. The formation energy is from the elements' crystals and molecules, whose runs had their own cutoff and k-meshes, with no correction. The electrons' responses are plain r²SCAN's. The spectrum is our DFT code's, of independent electrons on a 2×2×2 mesh, with the empty bands raised by HSE06's shift. Tauc's line is fitted where α is 100,000 to 400,000 per cm. The index is at 1550 nm, from that spectrum alone. The index leaves out the defects' absorption, below the Tauc gap or under 0.25 eV in r²SCAN. A nearly gapless cell's index can be a fifth from the others'. In plain r²SCAN the mean gap of the cells is 0.51 eV at Γ, but 0.30 eV on the spectrum's mesh, so a gap at Γ can overstate a cell's band gap.", "check_against_measurements": {"summary": "Against measurements on chalcogenide films and glasses, this method's mean error, and its root-mean-square error in a change, were: density 3% low and 4% (32 cases, and 1 with no value); Young's modulus 14% low and 20% (32 cases); index 7% high and 11% (18 cases); dielectric constant κ 4% high and 24% (8 cases, and 2 with no value); Tauc gap 22% low and 29% (27 cases). Over amorphous materials of all sorts, they were 1% high and 2% for 50 bond lengths, and 1% high and 13% for 53 coordination numbers. Between like materials the Tauc gap did no better than predicting no change. There were too few cases to judge dielectric constant κ. No formation energy or thermal conductivity was compared. The check didn't have our DFT code's relaxation, spectra and levels, so the errors with those are untested.", "properties": {"density": {"bar": "met", "least_change_taken_as_resolved": "10%"}, "Young's modulus": {"bar": "missed, with an error in a change of 20%, against a bar of 13% and 44% for predicting no change", "least_change_taken_as_resolved": "22%"}, "refractive index": {"bar": "missed, with an error in a change of 11%, against a bar of 3.5% and 22% for predicting no change", "least_change_taken_as_resolved": "13%"}, "mean bond length": {"bar": "missed, with an error in a change of 2.7% among films, against a bar of 2% and 22% for predicting no change", "least_change_taken_as_resolved": "4%"}, "mean coordination number": {"bar": "missed, with an error in a change of 13% (15% among films), against a bar of 10% and 69% for predicting no change", "least_change_taken_as_resolved": "17%"}}, "failed": {"Tauc gap, between like materials": "an error in a change of 29%, against a bar of 9% and 24% for predicting no change"}}, "density_g_per_cm3": {"mean": 5.194, "standard_error": 0.03, "cells": 6}, "youngs_modulus_gpa": null, "refractive_index": {"mean": 4.178, "standard_error": 0.035, "cells": 6}, "static_dielectric_constant": {"mean": 27.467, "standard_error": 0.876, "cells": 2}, "tauc_gap_ev": {"mean": 0.599, "standard_error": 0.025, "cells": 6}, "mean_coordination": {"mean": 3.04, "standard_error": 0.011, "cells": 6}, "mean_bond_length_angstrom": {"mean": 2.563, "standard_error": 0.005, "cells": 6}, "formation_energy_ev_per_atom": {"mean": -0.027, "standard_error": 0.003, "cells": 6}, "reuss_lower_bound_on_youngs_modulus_gpa": null, "neighbours": {"Ge": {"Ge": {"number": 1.426, "median_distance_angstrom": 2.504}, "Sb": {"number": 0.287, "median_distance_angstrom": 2.703}, "Se": {"number": 1.287, "median_distance_angstrom": 2.453}, "Te": {"number": 0.667, "median_distance_angstrom": 2.689}}, "Sb": {"Ge": {"number": 1.5, "median_distance_angstrom": 2.703}, "Sb": {"number": 0.519, "median_distance_angstrom": 2.94}, "Se": {"number": 0.667, "median_distance_angstrom": 2.641}, "Te": {"number": 0.537, "median_distance_angstrom": 2.87}}, "Se": {"Ge": {"number": 2.086, "median_distance_angstrom": 2.453}, "Sb": {"number": 0.207, "median_distance_angstrom": 2.641}}, "Te": {"Ge": {"number": 2.089, "median_distance_angstrom": 2.689}, "Sb": {"number": 0.322, "median_distance_angstrom": 2.87}}}, "spectrum": {"note": "Near and below the gap it includes the defect states that so fast a quench leaves. There one cell's transition can dominate, and so coarse a mesh can exaggerate it. Points that those lowest transitions dominate are left out.", "photon_energy_ev": [0.1, 1.1, 1.6, 2.1, 2.6, 3.1, 3.6], "epsilon_2": [0.0, 5.208, 9.236, 11.454, 13.132, 14.292, 14.564]}, "each_cells_hse06_gap_between_levels_at_gamma_ev": [0.756, 0.76, 0.935, 0.559, 0.77, 0.82], "hse06_shift_of_the_spectrum_ev": 0.299, "each_cells_refractive_index": [4.028, 4.167, 4.146, 4.279, 4.223, 4.24], "notes_on_the_results": {"why_null": "Values of youngs_modulus_gpa and reuss_lower_bound_on_youngs_modulus_gpa that aren't known to be sound are left out.", "remarks": ["Cell 1 gave no response to a field. As VASP had left it, its gap in r²SCAN is under 0.25 eV on the spectrum's finer mesh, which is too narrow for a finite field, and its response is left out.", "Cell 4 gave no response to a field. As VASP had left it, its gap in r²SCAN is under 0.25 eV, which is too narrow for a finite field.", "HSE06's highest filled and lowest empty levels at Γ may be a defect's.", "HSE06's shift is how much further apart it puts the six levels on each side of the gap, on average, than r²SCAN does.", "Tauc's line is fitted to the cells' mean r²SCAN spectrum of independent electrons, raised by HSE06's shift, where α is 100,000 to 400,000 cm⁻¹.", "The cells that have a spectrum have a mean density of 5.194 g/cm³.", "These cells' mean spectrum absorbs at the index's wavelength (α is about 30,000 cm⁻¹), so that figure is the real part."]}, "run_times": ["melt and quench on a learned NEP in LAMMPS, and an anneal on PET-MAD-S 1.6, 6 runs (99 to 101 atoms): 1,146 to 1,380 s each on 4 vCPUs (AMD EPYC).", "r²SCAN+rVV10 relaxation in our DFT code, 6 runs (99 to 101 atoms): 71 to 215 s each on 8 vCPUs (AMD EPYC, Intel Xeon).", "r²SCAN optical spectrum and HSE06 levels in our DFT code, 6 runs (99 to 101 atoms): 113 to 273 s each on 16 vCPUs (AMD EPYC, Intel Xeon)."]}